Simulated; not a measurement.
{"formula": "Bi4Po2O9Br2", "space_group": "P4mm", "property": "refractive index and optical absorption", "method": {"name": "r²SCAN+rVV10 by independent particles, moved to HSE06's gap, without excitons, local fields, phonons or spin–orbit coupling", "program": "dft", "known_error": "In our tests on 54 crystals with direct gaps over 1.2 eV, it missed the refractive index measured below the gap by 3% on average, while Abbe numbers were about a quarter too high, and absorption near the edge was often only half the measured."}, "notes": ["If p, d or f levels of Bi and Po form a band edge, spin–orbit coupling mixes them, which can brighten a weak or forbidden transition, though not one that parity forbids, and can shrink the spread between polarisations.", "The onsets share the error of HSE06's gap. In our tests on 56 compounds of Tl, Pb or Bi, HSE06 without spin–orbit coupling missed the measured gap by 0.5 eV on average, and was usually too wide.", "The remaining notes are on the crystal's structure and ground state.", "Nearly all the compounds of Po from which the hull is built are copies of like elements' compounds, so a missing competing phase is likelier than usual.", "Without spin–orbit coupling, the gap in r²SCAN+rVV10 of a compound of Pb, Bi or Po can be far wider than the real one, as it is in PbTe and Bi₂Te₃.", "With spin–orbit coupling a gap in r²SCAN+rVV10 is usually too narrow, so it needn't be nearer the real one than the gap without."], "caution": "Some of these results are doubtful; see the notes after them.", "structure": {"cell": {"a": 5.612, "c": 9.194}, "sites": [["Bi", "1a", 0, 0, 0], ["Bi", "1b", 0.5, 0.5, 0.0264], ["Bi", "2c", 0.5, 0, 0.7521], ["Po", "1a", 0, 0, 0.5045], ["Po", "1b", 0.5, 0.5, 0.4507], ["O", "1a", 0, 0, 0.7211], ["O", "4d", 0.261, 0.261, 0.9014], ["O", "4d", 0.2689, 0.2689, 0.5618], ["Br", "2c", 0.5, 0, 0.236]], "relaxed_in": "r²SCAN+rVV10", "starting_structure": "a guess, made by putting other elements into another crystal's structure, with its cell estimated from like compounds, by learned potentials and a fit to DFT's volumes"}, "values": {"refractive_index_at_long_wavelengths": 2.41, "electronic_permittivity": 5.82, "refractive_index_at_589_nm": 2.52, "refractive_index_at_589_nm_by_polarisation": {"across c": 2.57, "along c": 2.42}, "birefringence_at_long_wavelengths": 0.134, "birefringence_at_589_nm": 0.151, "abbe_number": 18, "onset_of_direct_absorption_at_1_per_μm_eV": 3.6, "onset_above_band_gap_eV": 0.85, "onset_of_direct_absorption_at_10_per_μm_eV": 4.21, "direct_absorption_at_589_nm_per_μm": 0, "efficiency_of_an_ideal_solar_cell_0.5_μm_thick_by_direct_absorption_percent": 1.2}, "ground_state": {"method": "r²SCAN+rVV10", "program": "dft", "energy_above_hull_meV_per_atom": 27, "magnetic_order": "none"}, "notes_on_the_results": {"notes": ["Every transition is moved up by 0.75 eV, which makes the least direct gap 3.09 eV, as in HSE06. The band gap in HSE06 is 2.75 eV, and without phonons nothing is absorbed between the two.", "The transition across r²SCAN+rVV10's least direct gap, at Γ, is forbidden or nearly so: its Kane energy 2|p|²/m is under 0.01 eV. The first transition at that point whose mean Kane energy is 1 eV or more lies 0.17 eV higher.", "Direct absorption that is under 1 per μm, but can still matter in a thick piece, begins at the least direct gap of 3.09 eV.", "Some polarisation reaches 1 per μm at 3.29 eV, and at 3.69 eV all of them do, a spread of 0.39 eV. By axis, it is first reached at 3.69 eV across c and 3.29 eV along c.", "Up to 10 eV, the mean ε₂, smoothed by 0.1 eV, has a peak of 9.2 at 6.0 eV.", "Sunlight (AM1.5G) offers 3.5 mA/cm² above the band gap of 2.75 eV, of which a film 500 nm thick on a mirror, with no reflection at its front, absorbs 0.5 by direct transitions. With only the radiative loss of a perfect absorber with that gap, a film's efficiency would be 1.2%. With so indirect a gap a real film also absorbs with a phonon's help, as silicon does, and could be far more efficient.", "Spin–orbit coupling, which is left out, narrows the least direct gap by 0.21 eV, and may move the onsets by as much."]}, "run_times": {"this_property": ["HSE06 single point with band energies (17 atoms, 32 k-points, bands at 3 k-points): 41 s on 16 vCPUs (Intel Xeon).", "r²SCAN+rVV10 single point with independent-particle optics, 2 runs (17 atoms, 75 k-points): 72 s (1 k-point for the optics, 26 empty bands) and 12 min (59 empty bands, k·p interpolation between the k-points) on 4 vCPUs (Intel Xeon).", "Together these used 65 vCPU-minutes."]}}